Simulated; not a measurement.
{"formula": "Cs2RaBr4", "space_group": "I-42d", "property": "refractive index and optical absorption", "method": {"name": "r²SCAN+rVV10 by independent particles, moved to HSE06's gap, without excitons, local fields, phonons or spin–orbit coupling", "program": "dft", "known_error": "In our tests on 54 crystals with direct gaps over 1.2 eV, it missed the refractive index measured below the gap by 3% on average, while Abbe numbers were about a quarter too high, and absorption near the edge was often only half the measured."}, "notes": ["The onsets rest on HSE06's gap, which is too narrow in such halides, and leave out excitons, which lower a real edge and so take back part of that error. In our tests on five, that gap lay from 1.5 eV under the measured edge of absorption to 0.3 above it.", "The remaining notes are on the crystal's structure and ground state.", "Nearly all the compounds of Ra from which the hull is built are copies of like elements' compounds, so a missing competing phase is likelier than usual.", "The gap of a halide in r²SCAN+rVV10 is typically 25 to 35% too narrow, by our tests."], "caution": "Some of these results are doubtful; see the notes after them.", "structure": {"cell": {"a": 10.261, "c": 10.461}, "sites": [["Cs", "8d", 0.3873, 0.25, 0.125], ["Ra", "4a", 0, 0, 0], ["Br", "16e", 0.0724, 0.1802, 0.286]], "relaxed_in": "r²SCAN+rVV10", "starting_structure": "a guess, made by putting other elements into another crystal's structure, with its cell estimated from like compounds, by learned potentials and a fit to DFT's volumes"}, "values": {"refractive_index_at_long_wavelengths": 1.77, "electronic_permittivity": 3.12, "refractive_index_at_589_nm": 1.8, "refractive_index_at_589_nm_by_polarisation": {"across c": 1.8, "along c": 1.79}, "birefringence_at_long_wavelengths": 0.008, "birefringence_at_589_nm": 0.008, "abbe_number": 36, "onset_of_direct_absorption_at_1_per_μm_eV": 5.41, "onset_above_band_gap_eV": 0.1, "onset_of_direct_absorption_at_10_per_μm_eV": 6.26, "direct_absorption_at_589_nm_per_μm": 0, "efficiency_of_an_ideal_solar_cell_0.5_μm_thick_by_direct_absorption_percent": 0.0}, "ground_state": {"method": "r²SCAN+rVV10", "program": "dft", "energy_above_hull_meV_per_atom": 16, "magnetic_order": "none"}, "notes_on_the_results": {"notes": ["Every transition is moved up by 0.56 eV, which makes the least direct gap 5.34 eV, as in HSE06. The band gap in HSE06 is 5.31 eV, and without phonons nothing is absorbed between the two.", "The transition across r²SCAN+rVV10's least direct gap, at Γ, is allowed: its Kane energy 2|p|²/m is 2.30 eV, as a mean over polarisations (0.00 across c and 6.9 along c). Another strong transition lies only 0.04 eV higher, and isn't counted.", "Some polarisation reaches 1 per μm at 5.36 eV, and at 5.60 eV all of them do, a spread of 0.24 eV. By axis, it is first reached at 5.60 eV across c and 5.36 eV along c.", "Up to 12 eV, the mean ε₂, smoothed by 0.1 eV, has a peak of 4.3 at 8.1 eV.", "Spin–orbit coupling, which is left out, narrows the least direct gap by 0.15 eV, and may move the onsets by as much."]}, "run_times": {"this_property": ["HSE06 single point with band energies (14 atoms, 16 k-points, bands at 3 k-points): 46 s on 32 vCPUs (Intel Xeon).", "r²SCAN+rVV10 single point with independent-particle optics, 2 runs (14 atoms, 32 k-points): 81 s (1 k-point for the optics, 59 empty bands) and 12 min (102 empty bands, k·p interpolation between the k-points) on 4 vCPUs (Intel Xeon).", "Together these used 76 vCPU-minutes."]}}